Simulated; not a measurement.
{"formula": "MgRh2Ga2", "space_group": "P4/mbm", "property": "Bader charges", "method": {"name": "r²SCAN, with Bader's analysis of the density", "program": "our DFT code", "known_error": "In our tests on over 100 crystals, our DFT code's and VASP's mean charges of an element differed by 0.01 e in the median, and by about 0.3 e at most, in perchlorates, where our DFT code's match a calculation with all the electrons."}, "notes": ["A Bader charge is not an oxidation state: in a salt it's usually smaller, and in an alloy it also counts how the atoms share the space.", "Our own script averages the atoms' charges, and gives any maximum of the density on a bond between two like atoms of a non-metal or metalloid to those atoms.", "Electrons between the atoms, as in an electride, count as an atom's unless the density has a maximum there."], "values": {"mean_charges_e": {"Mg": 1.56, "Rh": -1.11, "Ga": 0.33}, "mean_basin_volumes_Å3": {"Mg": 6.3, "Rh": 20.4, "Ga": 13.9}}, "structure": {"cell": {"a": 7.13, "c": 2.952}, "sites": [["Mg", "2a", 0, 0, 0], ["Rh", "4g", 0.1489, 0.6489, 0], ["Ga", "4h", 0.3519, 0.8519, 0.5]], "relaxed_in": "r²SCAN", "starting_structure": "a calculated one from the Alexandria database"}, "ground_state": {"method": "r²SCAN", "program": "our DFT code", "energy_above_hull_meV_per_atom": 43, "magnetic_order": "none"}, "notes_on_the_results": {"notes": ["The remaining notes are on the crystal's structure and ground state.", "Another structure of this formula, one from OQMD in space group P4/mbm too but with its atoms arranged differently, lies 24 meV per atom below the crystal."]}, "run_times": {"this_property": ["Our DFT code, r²SCAN single point with Bader charges (10 atoms, 550 k-points): 24 s on 4 vCPUs (AMD EPYC)."]}}